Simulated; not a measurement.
{"step": "I2* → 2 I*", "face": "PtSi(011)", "about": "Part of a network of reactions for the thermal atomic layer deposition of PtSi on itself. The slab was cut from the crystal at rev-vdW-DF2's lattice (a = 5.657, b = 3.626, c = 5.967 Å), and is 8.2 Å thick, with its lowest 50% of atoms held and Si outermost. In rev-vdW-DF2 it had the lowest surface energy of 37 endings of 9 low-index faces that aren't polar, each in its smallest cell, at chemical potentials midway between those of the film's equilibria with its two neighbouring solids. In rev-vdW-DF2's tests of this slab with Cl, CO and an adatom, a finer k-mesh than the energies' moved an energy of adsorption by up to 0.02 eV (1.4%), and more held layers by 0.11 eV (9.7%), where the percentages are of those energies' mean size.", "method": "Plane-wave PAW DFT in our DFT code. rev-vdW-DF2 made the structures and vibrations, from starts that learned potentials proposed, and r²SCAN+rVV10, optB88-vdW and RPBE are single points on those structures. optB88-vdW is close kin to rev-vdW-DF2, so their agreement shows little, and RPBE has no dispersion, so it binds large fragments too weakly. A star marks what is adsorbed. Each fragment is alone in its cell on a clean face, where a film that grows is crowded and rough. Energies are electronic, with no zero-point energy unless they say so. The slab is Pt48Si48, with its lowest 48 atoms held, in a cell of 1.58 nm² by 27.5 Å, with a dipole correction. Its k-mesh is 2×2 shifted for structures and 2×2 shifted for energies, which are extrapolated from a Gaussian smearing of 0.2 eV. Each energy had a search for lower electronic states. rev-vdW-DF2's also tested for a magnet, and the other methods have spin only where it found one. Wavenumbers are with the slab held still, so by the reduced mass the stretch of a bond to one of its atoms is too low, by up to about half where that atom is much the lighter. Reactants and products are each at their lowest found, and apart, from runs that aren't among those timed here. Free molecules and solids were relaxed in rev-vdW-DF2 too, in cells and meshes of their own, and each method has one cutoff for them and the slab. Atoms count as bonded within 1.22 times the sum of their covalent radii plus 0.1 Å, and hollows of different stacking aren't told apart.", "search": "The learned potential PET-MAD began 18 scans and 40 guesses with the bonds half made, and refined the lowest, which it also tried at 24 other places. Another learned potential climbed from 32 copies of the lowest tops. DFT tried 2 of the lowest paths, and a lower one may exist. Moves between sites and conformers are taken to be faster than the step. One calculator jumped between all these structures, which is the likely cause of any warning on its trajectory's energy.", "known_errors": ["Against 15 barriers of small molecules on Ru, Rh, Ir and NiAl, derived from measurements (three are those of functionals that match molecular beams, one of them RPBE), the mean absolute error was 0.41 eV (46% of the mean size) in rev-vdW-DF2, 0.50 (55%) in r²SCAN+rVV10, 0.35 (39%) in optB88-vdW and 0.16 (18%) in RPBE. On average rev-vdW-DF2 put the 7 from the gas 0.56 eV (77%) too low, the 5 splittings on the surface 0.29 eV (31%) too low and the 3 recombinations 0.28 eV (22%) too high. In rev-vdW-DF2, 29 differences between them of over 0.2 eV (0.87 on average) were 58% off, and 86% had the right sign. So rev-vdW-DF2 missed our pass mark (0.2 eV and 25%, with differences under 50% off and 85% right in sign). RPBE met it. Trends between faces are barely tested. No measured case had a halogen, a precursor or a large ligand, or was on Mo or a silicide.", "A random 162 steps were searched again on PET-MAD alone, about three times as hard and from another seed. In rev-vdW-DF2 its top was over 0.1 eV lower (about 14% of a typical barrier) in 24, and that much higher in 11. Only 10 of the lower ones were converged saddles that lead to the products, and those were at most 0.5 eV lower.", "As a test of the program alone, VASP made r²SCAN+rVV10 single points on the same structures for 1099 steps of smaller fragments without spin. Its barriers differed from our DFT code's by a mean 0.004 eV (0.6% of their mean size), and by at most 0.03."], "outcome": "On the lowest proposed path DFT found no saddle, and its start relaxed straight to the products. The top is no stationary point: DFT relaxed it with its reacting coordinates held where PET-MAD's path was highest, and with springs on any other bond within the adsorbate that was about to part.", "in_rev-vdW-DF2": {"apart": {"I*": "I to 1 Si"}, "along_the_path": {"top": {"eV_against_the_top_on_the_structures_mesh": 0.0, "parting_I1–I2_Å": 3.14, "bonded": "I to 1 Pt and 1 Si; I to 1 Si"}, "after": {"eV_against_the_top_on_the_structures_mesh": -0.75, "parting_I1–I2_Å": 5.01, "bonded": "I to 1 Si (×2)"}}, "at_the_top": {"bonds_to_the_slab_Å": {"I1–Si(s)": [2.61], "I1–Pt(s)": [3.11], "I2–Si(s)": [2.53]}, "own_bonds_Å": {"I1–I2": 3.14}, "bader_charge_e": -0.57, "bader_charges_e": {"I1": -0.22, "I2": -0.36}, "work_function_eV": {"clean": 5.07, "with_it": 5.04}, "d_band_centre_of_the_bonded_atoms_when_clean_eV": -3.52, "largest_move_of_a_slab_atom_Å": 0.11, "wavenumbers_cm-1": "18 33 45 86 115 135", "structure_Å": "I1 0.00 0.00 1.86; I2 0.91 -2.98 2.25; Pt(s) -1.05 -0.66 -0.99; Si(s) -0.79 1.64 0.00; Si(s) 1.49 -3.83 -0.07"}}, "notes": ["I2* has no energy, as it relaxed to 2 I*.", "No barrier was sought between the gas and its adsorbed state."], "run_times": ["a search for a fragment's poses with the learned potential PET-MAD (98 atoms): 161 s on 16 vCPUs (AMD EPYC).", "a search for a step's saddles with the learned potential PET-MAD (98 atoms): 1,336 s on 16 vCPUs (Intel Xeon).", "rev-vdW-DF2 search for a saddle and its ends in our DFT code, with the learned potential PET-MAD choosing the steps, 2 runs (98 atoms): 1,649 to 3,463 s each on 16 vCPUs (AMD EPYC).", "rev-vdW-DF2 relaxation of a slab in our DFT code (96 atoms): 43 s on 16 vCPUs (AMD EPYC).", "rev-vdW-DF2 single point on a slab in our DFT code, with a search for lower electronic states, 3 runs (96 to 98 atoms): 36 to 480 s each on 16 vCPUs (AMD EPYC, Intel Xeon).", "r²SCAN+rVV10 single point on a slab in our DFT code, with a search for lower electronic states, 2 runs (96 to 98 atoms): 139 to 382 s each on 16 vCPUs (AMD EPYC, Intel Xeon).", "optB88-vdW single point on a slab in our DFT code, with a search for lower electronic states, 2 runs (96 to 98 atoms): 39 to 55 s each on 16 vCPUs (AMD EPYC).", "RPBE single point on a slab in our DFT code, with a search for lower electronic states, 2 runs (96 to 98 atoms): 25 to 53 s each on 16 vCPUs (AMD EPYC).", "searches for saddles and their ends with a learned potential, and not DFT (98 atoms): 44 s on one shared H100.", "rev-vdW-DF2 relaxation of a held top in our DFT code, with the learned potential PET-MAD choosing the steps (98 atoms): 459 s on 16 vCPUs (Intel Xeon).", "rev-vdW-DF2 force constants of an adsorbate by finite differences in our DFT code (98 atoms): 243 s on 16 vCPUs (AMD EPYC)."]}